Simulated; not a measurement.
{"formula": "Ba2MgWO6", "space_group": "Fm-3m", "property": "the optical frequencies, with the atoms that move in each", "method": {"name": "lattice dynamics at Γ, starting from the crystal as relaxed in LDA", "program": "our DFT code", "run_in": "LDA", "as_run": ["Our DFT code calculated the vibrations at Γ by perturbation theory in LDA, for the relaxed crystal."], "in_general": "The harmonic frequencies at the zone centre of the primitive cell are calculated in the ground state's own method and magnetic order, for a metal or an insulator. They leave out the longitudinal shift, anharmonicity and the rest of the zone, so they can't show that a crystal is stable. Against 15 or more crystals' measurements, r²SCAN's and HSE06's highest frequency was typically 2 or 3% off, more if soft. Our DFT code gives the force constants, or VASP the forces on displaced atoms, from which our own scripts take them. The scripts impose the crystal's symmetry and the acoustic sum rule, and find the modes."}, "notes": ["Our DFT code calculated the vibrations at Γ by perturbation theory in LDA, for the relaxed crystal."], "structure": {"cell": {"a": 7.987}, "sites": [["Ba", "8c", 0.25, 0.25, 0.25], ["Mg", "4a", 0, 0, 0], ["W", "4b", 0.5, 0.5, 0.5], ["O", "24e", 0.2601, 0, 0]], "relaxed_in": "LDA", "starting_structure": "a measured one from the Crystallography Open Database"}, "values": {"lowest_optical_vibration_at_Γ_in_cm⁻¹": 123, "highest_vibration_at_Γ_without_the_longitudinal_shift_in_cm⁻¹": 825}, "notes_on_the_results": {"notes": ["Optical vibrations at Γ in cm⁻¹, each with the element that has the largest share of its kinetic energy: 123 (×3, 100% Ba), 129 (×3, 100% O), 138 (×3, 52% Ba), 260 (×3, 100% O), 297 (×3, 66% O), 338 (×3, 81% Mg), 430 (×3, 100% O), 590 (×2, 100% O), 616 (×3, 96% O), 825 (100% O). In a polar crystal these are the transverse frequencies.", "Each element's frequency in cm⁻¹, if one of its atoms moved in every primitive cell, all in step, with the other atoms held, as a root mean square over sites and directions: Ba 113, Mg 324, W 236 and O 439. The root mean square of all the frequencies at Γ, with the three acoustic ones as zero, is 367 cm⁻¹."]}, "run_times": {"this_calculation": ["Our DFT code, LDA DFPT Γ-point phonons with their ground state (10 atoms, 5×5×5 k-mesh): 47 s on 4 vCPUs (AMD EPYC)."]}}